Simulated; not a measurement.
{"formula": "Sc5Nb2C5", "space_group": "C2/m", "property": "relaxed structure and formation energy", "method": {"name": "r²SCAN", "program": "dft", "known_error": "On alloys and other crystals with few anions or none in our tests, it missed measured formation enthalpies by 0.05 eV per atom and volumes by 1.5% on average. Its competing phases and elements may have used any of our builds. Put on one zero, their energies agreed within 0.13 meV per atom in nine of ten, but about one magnetic run in fifty ended in another state."}, "notes": ["A learned potential took the relaxation's first steps, and DFT finished it. No distortion of lower symmetry was looked for, except any that an order of spins or orbitals brings, so the crystal may be unstable against one.", "In our tests the cohesive energies of 22 transition metals missed by 0.4 eV per atom on average, and a compound carries its elements' errors in proportion.", "The states at the Fermi level are averaged over about 0.1 eV.", "A label such as Sc1 counts that element's sites, in the structure's order.", "The formation energy is relative to hcp Sc (ferromagnetic in r²SCAN, unlike the real metal; the moments lower that metal by about 40 meV per Sc atom), bcc Nb and graphite.", "Our list of phases has no other structure of this formula, so none was compared."], "values": {"formation_energy_eV_per_atom": -0.589, "energy_above_hull_meV_per_atom": 119, "cohesive_energy_eV_per_atom": 6.51, "band_gap_eV": 0.0, "states_at_fermi_level_per_eV_per_atom": 0.39, "unenhanced_sommerfeld_coefficient_mJ_per_K2_per_mol_of_atoms": 0.93, "density_g_per_cm3": 4.8, "volume_Å3_per_atom": 13.57, "magnetic_order": "antiferromagnetic", "kind_of_order_is_decided_in_this_method": true, "net_moment_μB_per_formula_unit": 0.0, "dimensions_of_bonding": 3, "is_polar": false, "nearest_neighbours_Å": {"Nb–C": 2.14, "Sc–C": 2.25}, "neighbours": {"Sc1": "6 C (4 at 2.32 and 2 at 2.94 Å), 4 Nb at 3.19 Å and 8 Sc (6 at 3.19 and 2 at 3.28 Å) [ScC₆ octahedron, uneven bonds, angles 83 to 97°]", "Sc2": "5 C (2 at 2.29, 1 at 2.52 and 2 at 2.58 Å), 6 Sc at 2.82 to 3.28 Å and 5 Nb (2 at 3.05 and 3 at 3.25 Å)", "Sc3": "5 C (1 at 2.25, 2 at 2.26 and 2 at 2.71 Å), 8 Sc at 2.82 to 3.28 Å and 3 Nb (2 at 3.23 and 1 at 3.26 Å)", "Nb": "4 C (1 at 2.14, 1 at 2.16 and 2 at 2.17 Å), 10 Sc at 3.05 to 3.26 Å and 2 Nb at 3.28 Å [NbC₄ tetrahedron, angles 98 to 129°]", "C1": "2 Nb at 2.16 Å and 4 Sc at 2.29 Å", "C2": "2 Nb at 2.17 Å (98° apart) and 6 Sc at 2.52 to 2.94 Å", "C3": "1 Nb at 2.14 Å and 5 Sc (1 at 2.25, 2 at 2.26 and 2 at 2.32 Å)"}, "lowest_mixture_of_other_formulas": [{"formula": "Sc2NbC2", "space_group": "P-3m1", "share_of_atoms": 0.625, "formation_energy_eV_per_atom": -0.716, "structure_is_from": "our own calculations"}, {"formula": "Sc4Nb2C5", "space_group": "P1", "share_of_atoms": 0.229, "formation_energy_eV_per_atom": -0.727, "structure_is_from": "our own calculations"}, {"formula": "Sc4C3", "space_group": "I-43d", "share_of_atoms": 0.146, "formation_energy_eV_per_atom": -0.641, "structure_is_from": "the Materials Project"}], "energy_above_that_mixture_meV_per_atom": 119}, "structure": {"cell": {"a": 10.689, "b": 3.285, "c": 9.709, "beta": 107.14}, "sites": [["Sc", "2a", 0, 0, 0], ["Sc", "4i", 0.1563, 0, 0.5589], ["Sc", "4i", 0.2365, 0, 0.8625], ["Nb", "4i", 0.4709, 0, 0.711], ["C", "2d", 0, 0.5, 0.5], ["C", "4i", 0.1646, 0, 0.3022], ["C", "4i", 0.3862, 0, 0.0817]], "relaxed_in": "r²SCAN", "before_relaxation": {"source": "a calculated one from the Alexandria database", "space_group": "C2/m", "cell": {"a": 10.708, "b": 3.293, "c": 9.745, "beta": 107.08}, "sites": [["Sc", "2a", 0, 0, 0], ["Sc", "4i", 0.1565, 0, 0.5588], ["Sc", "4i", 0.237, 0, 0.8627], ["Nb", "4i", 0.4707, 0, 0.7111], ["C", "2d", 0, 0.5, 0.5], ["C", "4i", 0.1662, 0, 0.3027], ["C", "4i", 0.3858, 0, 0.0813]]}}, "notes_on_the_results": {"notes": ["The hull is built from a list of measured and predicted phases of these elements, in the same method. Most of those were relaxed by a learned potential and then loosely by DFT, which in a few left the potential's cell as it was. Unlike the crystal, the competing phases and elements weren't searched for opposed orders of spins that no one atom holds, which could lower some of them.", "Through its 6 C, Sc1 shares edges with 8 Sc and 4 Nb, and corners with 10 Sc (Sc–C–Sc 131 to 174°). Through its 5 C, Sc2 shares edges with 6 Sc and 3 Nb, and corners with 9 Sc (Sc–C–Sc 110 to 180°) and 4 Nb. Through its 5 C, Sc3 shares edges with 8 Sc and 1 Nb, and corners with 6 Sc (Sc–C–Sc 110 to 174°) and 5 Nb. Through its 4 C, Nb shares edges with 6 Sc, and corners with 9 Sc and 3 Nb (Nb–C–Nb 98 to 180°).", "Each spin is spread over several atoms or lies between them. The spin density's absolute value adds up to 1.12 μB per formula unit, and the moments within atomic spheres, without their signs, to 0.37. The state that counts as parallel spins has a net moment of 0.64 μB per formula unit. DFT often gives a metal weak moments that the real one lacks, so this one's may not be real.", "Another opposed order of its spins, which wasn't relaxed, may lie as low, and would have somewhat different moments and bands."]}, "run_times": {"relaxation_and_ground_state": ["The learned potential PET-MAD, first guess at the structure, which DFT may not use (12 atoms): 13 s on 4 vCPUs (Intel Xeon).", "r²SCAN single point, 2 runs (12 atoms): 10 s (225 k-points, light settings) and 15 s (80 k-points, spin-polarised) on 4 vCPUs.", "r²SCAN single point, 11 runs (spin-polarised): from 8 s (12 atoms, 225 k-points, light settings) to 41 s (24 atoms, 120 k-points, light settings) on 16 vCPUs, summing to 3.3 min.", "r²SCAN relaxation (12 atoms, 225 k-points, spin-polarised, 6 steps): 26 s on 16 vCPUs (AMD EPYC).", "r²SCAN single point, 23 runs (spin-polarised): from 20 s (12 atoms, 120 k-points, light settings) to 6.3 min (24 atoms, 320 k-points) on 4 vCPUs (Intel Xeon), summing to 51 min.", "r²SCAN relaxation (24 atoms, 320 k-points, spin-polarised, 5 steps): 87 s on 16 vCPUs (Intel Xeon).", "r²SCAN single point with band energies (24 atoms, 320 k-points, bands at 215 k-points, spin-polarised): 75 s on 16 vCPUs (Intel Xeon).", "Together these used 5.2 vCPU-hours."]}}